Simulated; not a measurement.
{"series": "Exchange of OMe in M(OMe)3 with H2O, in the gas", "what_changes": "the central atom, M", "about": "These values are gathered from the members' own records, and the series may have further members that aren't given here. A pair of members is compared in the methods that have both. The methods disagree on it if two put it in opposite orders, each by more than any stated margin, and it's otherwise too close to tell if one is within that margin. Signs are counted likewise. A percentage is null where the mean size is within the margin. Agreement between methods doesn't show that they're right.", "quantities": [{"quantity": "the reaction's enthalpy at 298 K, in kJ/mol", "methods_and_checks": ["Single points, in Gaussian bases, on PBE0-D3(BJ) structures, with shared vibrational and spin–orbit terms. CCSD(T) is in a triple-zeta basis, with MP2's correction to quadruple zeta. A member may never have been made. The check that follows covers only the members that are marked as within it. On 30 measured exchange enthalpies (nearly all the mean, per ligand, of replacing all of a centre's halides, methyls or hydrides with HF or water), ωB97M-V is off by a mean of 5 kJ/mol (11%), and passes the marks that were set beforehand."], "members": [{"member": "Sc(OMe)3", "ωB97M-V": 6.0, "PBE0-D3(BJ)": 9.0, "r²SCAN-D4": 9.2, "ωB97M(2)": 7.8, "CCSD(T)": 9.3}, {"member": "Y(OMe)3", "ωB97M-V": 3.9, "PBE0-D3(BJ)": 6.6, "r²SCAN-D4": 6.2, "ωB97M(2)": 5.2, "CCSD(T)": 6.5}, {"member": "La(OMe)3", "ωB97M-V": 4.3, "PBE0-D3(BJ)": 7.5, "r²SCAN-D4": 7.4, "ωB97M(2)": 5.7, "CCSD(T)": 6.7}, {"member": "B(OMe)3", "ωB97M-V": 5.7, "PBE0-D3(BJ)": 3.9, "r²SCAN-D4": 4.9, "ωB97M(2)": 6.4, "CCSD(T)": 7.3}, {"member": "Al(OMe)3", "ωB97M-V": -2.6, "PBE0-D3(BJ)": -2.3, "r²SCAN-D4": -2.8, "ωB97M(2)": -2.6, "CCSD(T)": -1.8}, {"member": "Ga(OMe)3", "ωB97M-V": -3.3, "PBE0-D3(BJ)": -3.7, "r²SCAN-D4": -3.0, "ωB97M(2)": -2.5, "CCSD(T)": -1.4}, {"member": "In(OMe)3", "ωB97M-V": -5.8, "PBE0-D3(BJ)": -5.0, "r²SCAN-D4": -4.5, "ωB97M(2)": -4.9, "CCSD(T)": -3.4}, {"member": "P(OMe)3", "ωB97M-V": 6.2, "PBE0-D3(BJ)": 5.7, "r²SCAN-D4": 6.9, "ωB97M(2)": 8.0, "CCSD(T)": 9.3}, {"member": "As(OMe)3", "ωB97M-V": -0.8, "PBE0-D3(BJ)": -1.0, "r²SCAN-D4": 0.0, "ωB97M(2)": 1.4, "CCSD(T)": 3.0}, {"member": "Sb(OMe)3", "ωB97M-V": -0.6, "PBE0-D3(BJ)": -1.0, "r²SCAN-D4": -2.1, "ωB97M(2)": 0.5, "CCSD(T)": 2.4}, {"member": "Bi(OMe)3", "ωB97M-V": 2.7, "PBE0-D3(BJ)": 2.3, "r²SCAN-D4": 1.1, "ωB97M(2)": 3.5, "CCSD(T)": 5.7}], "agreement": {"margin": 4.0, "all methods": {"on_each_member's_sign": {"agree": 3, "disagree": 0, "too_close_to_tell": 8}, "on_each_pair's_order": {"agree": 25, "disagree": 0, "too_close_to_tell": 30}}, "PBE0-D3(BJ) against ωB97M-V": {"on_each_member's_sign": {"agree": 4, "disagree": 0, "too_close_to_tell": 7}, "on_each_pair's_order": {"agree": 28, "disagree": 0, "too_close_to_tell": 27}, "mean_difference": 0.573, "mean_absolute_difference_as_percent_of_the_mean_size": null, "mean_absolute_difference_in_changes_between_members_as_percent_of_their_mean_size": 37.6}, "r²SCAN-D4 against ωB97M-V": {"on_each_member's_sign": {"agree": 5, "disagree": 0, "too_close_to_tell": 6}, "on_each_pair's_order": {"agree": 28, "disagree": 0, "too_close_to_tell": 27}, "mean_difference": 0.691, "mean_absolute_difference_as_percent_of_the_mean_size": null, "mean_absolute_difference_in_changes_between_members_as_percent_of_their_mean_size": 40.4}, "ωB97M(2) against ωB97M-V": {"on_each_member's_sign": {"agree": 5, "disagree": 0, "too_close_to_tell": 6}, "on_each_pair's_order": {"agree": 29, "disagree": 0, "too_close_to_tell": 26}, "mean_difference": 1.16, "mean_absolute_difference_as_percent_of_the_mean_size": null, "mean_absolute_difference_in_changes_between_members_as_percent_of_their_mean_size": 14.6}, "CCSD(T) against ωB97M-V": {"on_each_member's_sign": {"agree": 4, "disagree": 0, "too_close_to_tell": 7}, "on_each_pair's_order": {"agree": 28, "disagree": 0, "too_close_to_tell": 27}, "mean_difference": 2.54, "mean_absolute_difference_as_percent_of_the_mean_size": null, "mean_absolute_difference_in_changes_between_members_as_percent_of_their_mean_size": 19.9}}}, {"quantity": "the saddle point's enthalpy over the separate reactants at 298 K, in kJ/mol", "methods_and_checks": ["Single points, in Gaussian bases, on PBE0-D3(BJ) structures, with shared vibrational and spin–orbit terms. CCSD(T) is in a triple-zeta basis, with MP2's correction to quadruple zeta. A member may never have been made. The check that follows covers only the members that are marked as within it. A check on 9 measured activation energies (of β-hydride elimination from alkyls of B, Al and Ga, and of the decay of SiH4, Si2H6 and GeH4) missed its marks, as only 5 gave a saddle in PBE0. With ωB97M-V added for such saddles, 9 of the same cases give one, and ωB97M-V is off by a mean of 10 kJ/mol (6.3%), and most on Si2H6, whose saddle lies under its products. Its changes between like molecules are 83% off, and too few are clear for a verdict. Any complex of the two reactants isn't calculated here. Where a Lewis acid meets a base such as NH3 or H2O, the barrier from their complex can be higher by 100 kJ/mol or more."], "members": [{"member": "Sc(OMe)3", "note": "The saddle lies below the separate reactants, which first bind to each other. In enthalpy the saddle lies below the separate products, so parting those takes more than this barrier.", "ωB97M-V": -67.5, "PBE0-D3(BJ)": -71.8, "r²SCAN-D4": -75.8, "ωB97M(2)": -68.5, "CCSD(T)": -73.5}, {"member": "Y(OMe)3", "note": "The saddle lies below the separate reactants, which first bind to each other. In enthalpy the saddle lies below the separate products, so parting those takes more than this barrier.", "ωB97M-V": -75.6, "PBE0-D3(BJ)": -79.2, "r²SCAN-D4": -83.9, "ωB97M(2)": -75.0, "CCSD(T)": -77.4}, {"member": "La(OMe)3", "note": "The saddle lies below the separate reactants, which first bind to each other. In enthalpy the saddle lies below the separate products, so parting those takes more than this barrier.", "ωB97M-V": -63.3, "PBE0-D3(BJ)": -63.9, "r²SCAN-D4": -65.5, "ωB97M(2)": -63.4, "CCSD(T)": -65.4}, {"member": "B(OMe)3", "ωB97M-V": 91.2, "PBE0-D3(BJ)": 85.0, "r²SCAN-D4": 81.9, "ωB97M(2)": 95.8, "CCSD(T)": 96.6}, {"member": "Al(OMe)3", "note": "The saddle lies below the separate reactants, which first bind to each other. In enthalpy the saddle lies below the separate products, so parting those takes more than this barrier.", "ωB97M-V": -58.3, "PBE0-D3(BJ)": -65.6, "r²SCAN-D4": -71.4, "ωB97M(2)": -55.2, "CCSD(T)": -56.0}, {"member": "Ga(OMe)3", "note": "The saddle lies below the separate reactants, which first bind to each other. In enthalpy the saddle lies below the separate products, so parting those takes more than this barrier.", "ωB97M-V": -36.2, "PBE0-D3(BJ)": -41.3, "r²SCAN-D4": -48.2, "ωB97M(2)": -33.2, "CCSD(T)": -33.8}, {"member": "In(OMe)3", "note": "The saddle lies below the separate reactants, which first bind to each other. In enthalpy the saddle lies below the separate products, so parting those takes more than this barrier.", "ωB97M-V": -55.8, "PBE0-D3(BJ)": -58.6, "r²SCAN-D4": -65.8, "ωB97M(2)": -53.5, "CCSD(T)": -52.8}, {"member": "P(OMe)3", "ωB97M-V": 152.1, "PBE0-D3(BJ)": 148.8, "r²SCAN-D4": 137.3, "ωB97M(2)": 156.7, "CCSD(T)": 161.6}, {"member": "As(OMe)3", "ωB97M-V": 96.6, "PBE0-D3(BJ)": 91.8, "r²SCAN-D4": 82.8, "ωB97M(2)": 100.2, "CCSD(T)": 104.3}, {"member": "Sb(OMe)3", "ωB97M-V": 36.3, "PBE0-D3(BJ)": 29.3, "r²SCAN-D4": 20.8, "ωB97M(2)": 38.8, "CCSD(T)": 40.1}, {"member": "Bi(OMe)3", "ωB97M-V": 17.2, "PBE0-D3(BJ)": 10.9, "r²SCAN-D4": 1.1, "ωB97M(2)": 19.1, "CCSD(T)": 20.9}], "agreement": {"margin": 4.0, "all methods": {"on_each_member's_sign": {"agree": 10, "disagree": 0, "too_close_to_tell": 1}, "on_each_pair's_order": {"agree": 50, "disagree": 1, "too_close_to_tell": 4}}, "PBE0-D3(BJ) against ωB97M-V": {"on_each_member's_sign": {"agree": 11, "disagree": 0}, "on_each_pair's_order": {"agree": 53, "disagree": 0, "too_close_to_tell": 2}, "mean_difference": -4.66, "mean_absolute_difference_as_percent_of_the_mean_size": 6.8, "mean_absolute_difference_in_changes_between_members_as_percent_of_their_mean_size": 2.6}, "r²SCAN-D4 against ωB97M-V": {"on_each_member's_sign": {"agree": 10, "disagree": 0, "too_close_to_tell": 1}, "on_each_pair's_order": {"agree": 51, "disagree": 1, "too_close_to_tell": 3}, "mean_difference": -11.2, "mean_absolute_difference_as_percent_of_the_mean_size": 16.5, "mean_absolute_difference_in_changes_between_members_as_percent_of_their_mean_size": 5.2}, "ωB97M(2) against ωB97M-V": {"on_each_member's_sign": {"agree": 11, "disagree": 0}, "on_each_pair's_order": {"agree": 54, "disagree": 0, "too_close_to_tell": 1}, "mean_difference": 2.28, "mean_absolute_difference_as_percent_of_the_mean_size": 3.6, "mean_absolute_difference_in_changes_between_members_as_percent_of_their_mean_size": 2.3}, "CCSD(T) against ωB97M-V": {"on_each_member's_sign": {"agree": 11, "disagree": 0}, "on_each_pair's_order": {"agree": 53, "disagree": 0, "too_close_to_tell": 2}, "mean_difference": 2.54, "mean_absolute_difference_as_percent_of_the_mean_size": 6.4, "mean_absolute_difference_in_changes_between_members_as_percent_of_their_mean_size": 5.7}}}]}